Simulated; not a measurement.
{"title": "Infrared bands of the groups that end α-cristobalite SiO₂(101) with 4.9 Si–CH₃ per nm²", "sort": "a face's ending", "surface": "α-cristobalite SiO₂(101) with 4.9 Si–CH₃ per nm²", "series": [{"series": "faces that are ended with CH₃", "what_changes": "the surface", "here": "α-cristobalite SiO₂(101) with 4.9 Si–CH₃ per nm²"}], "method": {"structures": "The slab was cut from the bulk crystal, with two sheets of tetrahedra. Its lowest layers are held at the bulk's places, and their cut bonds are capped with H. Its top was annealed with the learned potential PET-MAD-S 1.6, and r²SCAN+rVV10 then chose among several forms. r²SCAN+rVV10 in our DFT code relaxed the slab. The periodic cell is 12.86 by 12.86 Å at 99°, with about 10 Å of vacuum along z. For this record each method relaxed all but the 40 held atoms again, in that same cell, by our quasi-Newton optimiser on VASP's forces, to 0.015 eV/Å unless a doubt says otherwise.", "dft": "Plane-wave PAW DFT in VASP 6.6.1, with a cutoff of 520 eV, the Γ point alone, Gaussian smearing of 0.01 eV, a dipole correction, and no spin unless a note says so. A value is r²SCAN+rVV10's unless it names another method.", "vibrations": "Each method's force constants are from central differences of its forces, at ±0.03 Å, or ±0.015 Å for an H on C, N, O, F or another H. Only the atoms whose positions are listed move: the top's ending groups, and usually the atoms that hold them. The others are held in place, and atoms that a translation of the slab relates share their constants.", "bands": "A band gathers nearby modes with one assignment, and gives their summed intensity and their mean wavenumber, weighted by the intensities of r²SCAN+rVV10's modes. Another method's modes, and those with every moving H replaced by D, are matched by overlap, and left out where that is poor. Modes under 300 cm⁻¹ aren't given, nor the slab's own, nor most that are dark because like groups move out of phase. A band's coupling is the kinetic energy that the held neighbours would have as free masses, as a share of its own. It's stated from 4%, where the band is less sure, and the band is left out from 8%, or from 30% for a ligand's own motion. Some that are given still lie among the slab's own phonons, and would mix with them.", "assignments": "Our code makes the assignments, by each bond's share of the potential energy and the bends' kinetic energies. Shares are rough for bends, and for bonds in a ring or a bridge, so a name with a share under half is unsure too. “On” lists a group's bonded neighbours, and a dash says nothing of a bond's order. Symmetric and antisymmetric compare a bridge's bonds to like atoms, and otherwise the like bonds of the atom that is named first. A force constant is the Cartesian one between the bond's two atoms, along the bond, and not a valence one.", "intensities": "An intensity is the usual double-harmonic one, per mole of cells, for only the named directions of the field. The normal one is from the slope of the whole cell's dipole, so it includes the slab's screening, and is that for a field in the vacuum. The in-plane one sums both directions, from PBEsol's Born charges by perturbation theory, with no dipole correction. These are rough on so few k-points, and what their sum misses zero by is taken off the slab's own heavy atoms. ", "anharmonicity": "“With anharmonicity” is an estimate for stretches of H, which takes each bond as a Morse oscillator whose exponent is from DFT's forces at ±0.06 Å, with one exponent for all of a carbon's H. It's rough for hydrogen-bonded groups."}, "known_errors": ["Against 27 measured bands of groups on oxides and nitrides, mostly as powders or films, r²SCAN+rVV10's wavenumbers (with anharmonicity for stretches of H, and otherwise harmonic) are a median 1.5% off, or 27 cm⁻¹, with 11 too high. 25 are within 6%, and the worst is 9% off. Of 24 differences of 20 cm⁻¹ or more between like bands, 19 have the right sign, and their median error is 60%. 2 more measured bands couldn't be matched with a calculated one. 1 hadn't finished, and couldn't turn the verdict. That missed our marks, which were a median of 2.5%, nine in ten within 6%, four signs in five, and differences to 50%.", "Intensities weren't checked on surfaces. In 21 measured bands of 8 small gases, r²SCAN+rVV10's are a median 18% off, and lie between 0.7 and 1.6 times the measured ones, which are themselves unsure by 10 to 20%.", "On 10 structures, letting one more shell of atoms move moved the bands above 1200 cm⁻¹ by a median of under 0.1% (at most 0.9%), and moved or split the lower ones by a median 0.7% (at most 7.4%). The former's intensities of over 10 km/mol changed by a median of under 1% (at most 87%).", "On 10 structures, a cutoff of 800 eV with finer grids (or on a metal a finer k-mesh and semicore shells) moved the bands above 1200 cm⁻¹ by a median 0.4% (at most 0.9%), and moved or split the lower ones by a median 0.2% (at most 2.1%). The former's intensities of over 10 km/mol changed by a median 3% (at most 25%).", "Wavenumbers are unscaled, and are for this one structure at rest, with its periodic images moving in phase. Overtones, Fermi resonances, line widths, temperature, other conformers and sites, and coupling to groups that are held are all left out."], "on_this_surface": {"moving_atoms": "Si₈C₈H₂₄", "modes_given": "72 of 120", "bands": [{"assignment": "antisymmetric C–H stretch of CH₃ on Si", "at": "C97 C98 C99 C100 C113 C114 C115 C116", "modes": 16, "harmonic_per_cm": {"r²SCAN+rVV10": 3115, "rev-vdW-DF2": 3027, "PBEsol": 3050}, "range_per_cm": [3106, 3129], "with_anharmonicity_per_cm": 2989, "harmonic_with_D_per_cm": 2303, "normal_intensity_km_per_mol": {"r²SCAN+rVV10": 2.0, "rev-vdW-DF2": 1.3, "PBEsol": 0.6}, "in_plane_intensity_km_per_mol": {"PBEsol": 83}, "bond_Å": {"r²SCAN+rVV10": 1.093, "rev-vdW-DF2": 1.101, "PBEsol": 1.102}, "force_constant_eV_per_Å2": 30.4}, {"assignment": "symmetric C–H stretch of CH₃ on Si", "at": "C97 C98 C99 C100 C113 C114 C115 C116", "modes": 8, "harmonic_per_cm": {"r²SCAN+rVV10": 3029, "rev-vdW-DF2": 2947, "PBEsol": 2960}, "with_anharmonicity_per_cm": 2903, "harmonic_with_D_per_cm": 2177, "normal_intensity_km_per_mol": {"r²SCAN+rVV10": 11, "rev-vdW-DF2": 9.6, "PBEsol": 4.9}, "in_plane_intensity_km_per_mol": {"PBEsol": 1.0}, "bond_Å": {"r²SCAN+rVV10": 1.093, "rev-vdW-DF2": 1.102, "PBEsol": 1.103}, "force_constant_eV_per_Å2": 30.3}, {"assignment": "antisymmetric deformation of CH₃ on Si", "at": "C97 C98 C99 C100 C113 C114 C115 C116", "modes": 16, "harmonic_per_cm": {"r²SCAN+rVV10": 1431, "rev-vdW-DF2": 1393, "PBEsol": 1366}, "range_per_cm": [1421, 1463], "harmonic_with_D_per_cm": 1033, "normal_intensity_km_per_mol": {"r²SCAN+rVV10": 3.1, "rev-vdW-DF2": 3.4, "PBEsol": 4.1}, "in_plane_intensity_km_per_mol": {"PBEsol": 76}}, {"assignment": "umbrella of CH₃ on Si", "at": "C97 C98 C99 C100 C113 C114 C115 C116", "modes": 8, "harmonic_per_cm": {"r²SCAN+rVV10": 1280, "rev-vdW-DF2": 1251, "PBEsol": 1224}, "range_per_cm": [1264, 1284], "by_field_per_cm": {"normal": 1284, "in_plane": 1264}, "harmonic_with_D_per_cm": 1026, "normal_intensity_km_per_mol": {"r²SCAN+rVV10": 170, "rev-vdW-DF2": 140, "PBEsol": 170}, "in_plane_intensity_km_per_mol": {"PBEsol": 48}}, {"assignment": "rock of CH₃ on Si", "at": "C97 C98 C99 C100 C113 C114 C115 C116", "share_percent": 69, "mixed_with": "motion of the slab's own bonds (26%)", "coupling_percent": 5, "modes": 16, "harmonic_per_cm": {"r²SCAN+rVV10": 801, "rev-vdW-DF2": 787, "PBEsol": 775}, "range_per_cm": [797, 835], "by_field_per_cm": {"normal": 809, "in_plane": 800}, "harmonic_with_D_per_cm": 708, "normal_intensity_km_per_mol": {"r²SCAN+rVV10": 170, "rev-vdW-DF2": 99, "PBEsol": 220}, "in_plane_intensity_km_per_mol": {"PBEsol": 3400}}, {"assignment": "Si–C stretch of CH₃ on Si", "at": "C97 C98 C99 C100 C113 C114 C115 C116", "share_percent": 74, "mixed_with": "motion of the slab's own bonds (21%)", "coupling_percent": 5, "modes": 8, "harmonic_per_cm": {"r²SCAN+rVV10": 772, "rev-vdW-DF2": 751, "PBEsol": 754}, "range_per_cm": [763, 787], "by_field_per_cm": {"normal": 786, "in_plane": 765}, "harmonic_with_D_per_cm": 696, "normal_intensity_km_per_mol": {"r²SCAN+rVV10": 120, "rev-vdW-DF2": 170, "PBEsol": 40}, "in_plane_intensity_km_per_mol": {"PBEsol": 450}, "bond_Å": {"r²SCAN+rVV10": 1.843, "rev-vdW-DF2": 1.854, "PBEsol": 1.848}, "force_constant_eV_per_Å2": 16.5}], "agreement": "rev-vdW-DF2's wavenumbers lie a mean 2.5% below r²SCAN+rVV10's, and it agrees on the order of 3 of 3 pairs of bands 20 to 200 cm⁻¹ apart. PBEsol's wavenumbers lie a mean 3.1% below r²SCAN+rVV10's, and it agrees on the order of 3 of 3 pairs of bands 20 to 200 cm⁻¹ apart.", "positions_Å": "Si73 5.04 7.33 11.10; Si74 1.31 10.50 11.10; Si75 -4.09 4.15 11.10; Si76 -0.36 0.98 11.10; Si81 5.22 12.24 11.60; Si82 3.55 2.72 11.60; Si83 8.95 9.07 11.60; Si84 -0.18 5.90 11.60; C97 4.96 7.90 12.85; C98 1.23 11.07 12.85; C99 -4.17 4.72 12.85; C100 -0.44 1.55 12.85; H101 4.79 7.05 13.52; H102 1.04 10.23 13.52; H103 -4.36 3.88 13.52; H104 -0.62 0.70 13.52; H105 5.87 8.41 13.17; H106 2.15 11.56 13.18; H107 -3.25 5.22 13.18; H108 0.46 2.06 13.17; H109 4.13 8.59 12.97; H110 0.41 11.79 12.96; H111 -4.99 5.44 12.96; H112 -1.28 2.24 12.97; C113 5.05 11.60 13.32; C114 3.37 2.09 13.32; C115 8.78 8.43 13.32; C116 -0.35 5.26 13.32; H117 4.25 10.87 13.42; H118 2.56 1.37 13.42; H119 7.97 7.71 13.42; H120 -1.15 4.52 13.42; H121 5.99 11.12 13.63; H122 4.30 1.60 13.63; H123 9.71 7.94 13.63; H124 0.59 4.78 13.63; H125 4.85 12.42 14.02; H126 3.19 2.91 14.02; H127 8.59 9.25 14.02; H128 -0.55 6.07 14.02"}, "run_times": ["r²SCAN+rVV10 relaxation in VASP, after a rough warm-up in PBEsol (128 atoms): 448 s on 32 vCPUs (Intel Xeon).", "r²SCAN+rVV10 force constants and dipole derivatives by finite differences in VASP, after a rough warm-up in PBEsol, 5 runs (128 atoms): 3,313 to 4,647 s each on 32 vCPUs (AMD EPYC, Intel Xeon).", "rev-vdW-DF2 relaxation in VASP, after a rough warm-up in PBEsol (128 atoms): 855 s on 16 vCPUs (Intel Xeon).", "rev-vdW-DF2 force constants and dipole derivatives by finite differences in VASP, after a rough warm-up in PBEsol, 3 runs (128 atoms): 1,265 to 3,216 s each on 16 vCPUs (AMD EPYC).", "PBEsol relaxation in VASP, after a rough warm-up in PBEsol (128 atoms): 443 s on 16 vCPUs (Intel Xeon).", "PBEsol force constants and dipole derivatives by finite differences in VASP, after a rough warm-up in PBEsol, 3 runs (128 atoms): 1,517 to 3,130 s each on 16 vCPUs (AMD EPYC, Intel Xeon).", "PBEsol Born charges by perturbation theory in VASP, after a rough warm-up in PBEsol (128 atoms): 2,795 s on 16 vCPUs (AMD EPYC)."]}